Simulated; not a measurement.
{"title": "A matched pair for the selective deposition of Ru: Ru(EtCp)₂, with Si(nPr)(OMe)₃ as the inhibitor, on Ru(0001) and on TiO₂", "precursor": "Ru(EtCp)₂ [bis(ethylcyclopentadienyl)ruthenium]", "inhibitor": "Si(nPr)(OMe)₃ [trimethoxy(propyl)silane]", "co-reactant": "H₂ [hydrogen]", "series": ["Selective deposition: Ru(EtCp)₂ [bis(ethylcyclopentadienyl)ruthenium], after each inhibitor, on two surfaces. The first is bare Ru(0001), and the second is amorphous TiO₂ with 4.1 OH per nm²", "Selective deposition: Ru(EtCp)₂ [bis(ethylcyclopentadienyl)ruthenium], after Si(nPr)(OMe)₃ [trimethoxy(propyl)silane], on two surfaces. The first is bare Ru(0001), and the second is each member in turn"], "method": "Plane-wave PAW DFT, on periodic slabs. Learned potentials quenched any glass and proposed the poses and paths, and r²SCAN+rVV10 refined the lowest, so it gives the structures, bond lengths and charges. The other functionals' energies are single points on those structures, with hybrids only where the slab has a gap. A lower pose or path may exist, and only a few sorts of first reaction were searched. On a layer those were up to three sorts at what is left of the surface, and one attack on the inhibitor.", "known_errors": "Such calculations failed our test of whether they predict a measured selectivity. A kinetic rule, which we fixed beforehand, turned their energies into a call of growth on one surface, on the other, or with no selectivity. It was right for 22 of 50 published cases (44%), where always saying “no selectivity” is right for 25. Of the 25 selective cases it got 6 and had 3 backwards, and it called 9 of the other 25 selective. Where all the functionals agreed it was right for 19 of 38. On 24 further cases it got 11, as does that same guess. This tests the slabs, the energies and that rule together, and says nothing of any one energy's accuracy. The simpler comparisons of rates that are given here weren't tested themselves, and neither they nor the methods' agreement should be read as a forecast of whether or where a film grows. Each surface is one small, ideal patch, which is taken to stay as it is. A rate is that of the most reactive site that was found, however scarce, so a face with few such sites can seem as reactive as one with many. Steps, grain boundaries, dirt, later reactions, the precursor's decomposition in the gas and the growth of nuclei are left out, so a ratio of first steps' rates isn't a film's selectivity. This method's transition states missed our check against measurements: r²SCAN+rVV10 put 18 of 19, mostly of small molecules on silicon and metals, lower against the gas than experiments do, and was off by 0.38 eV on average (76% of their mean size, or 3.7 decades in a rate at 250 °C), and rev-vdW-DF2 by 0.30 eV (59%). A second check judged r²SCAN+rVV10's mean errors by pass marks that we fixed beforehand. Its measurements are mostly of small molecules, and its desorptions mostly of weakly bound ones, near 200 K. The 55 free-energy barriers to desorption from metals were 22% off, mostly too high, which passes, but is no better than guessing one value for all (rev-vdW-DF2 was 30% off, mostly too low, and misses). Without Au and Ag r²SCAN+rVV10's error is 32%, which would miss. The 31 on bare oxides and graphite were 18% off, which passes (rev-vdW-DF2 was 29% off, and misses). The 20 prefactors of desorption were 1.5 decades off, mostly too high, which only just passes, but is no better than guessing one value for all. The 16 free-energy barriers to a first reaction on metals were 26% off, mostly too low, which misses (rev-vdW-DF2 was 26% off, mostly too low, and misses). The 14 free-energy barriers to a layer's decomposition on metals were 51% off, mostly too high, which misses, and is no better than guessing one value for all (rev-vdW-DF2 was 50% off, and misses). The worst was four times too high, in a perfect layer that left its fragments no free site, and 3 more layers gave no value. The 10 chances that a precursor reacts at a collision were 4.2 decades off, too high in 8, which misses, and is no better than guessing one value for all (rev-vdW-DF2 was 4.0 decades off, too high in 8, and misses). About half of those references are our estimates from the dose that saturates a face, whereas the calculation is for its best site. The 12 chances that H₂ or CH₄ reacts at a collision with a metal were 1.6 decades off, too high in 12, which passes (rev-vdW-DF2 was 1.0 decades off, too high in 10, and passes). The 43 full layers' densities were 27% off, which misses. On metals the outcome was right for 42 of 43 molecules that react on heating, and 18 of 27 that leave whole, which misses. Another 5 of its slowest cases hadn't ended. No rate was checked for a precursor of Mo, Ru or Hf, on a native oxide, or for any precursor on a layer.", "definitions": "Energies are electronic ones, in eV, with no zero-point term. A binding energy, a top and a reaction energy count from the surface and the molecule apart, and are negative where they lie lower. A reaction's top is its highest saddle, or what stands in for one, and its products may lie higher still. Its barrier is that top above the whole molecule's bound state, as it's given. No barrier was searched between that state and the gas or a path's start, so the desorption barrier is taken as the binding's size. A reaction's values are those of the site where its path was followed, and its product may lie lower at another. A table of the fastest reaction's rates takes each method's own fastest at each temperature. But on a layer each reaction's way in from the gas was followed too, and gives the top where it's the harder step. A layer's loss counts from the intact layer, with any co-reactant apart. It's that of one of the better-held molecules, so a weaker one may go sooner, and the last ones later. A method that has no value for it is given r²SCAN+rVV10's in the fates. Those and the uptakes are a freshly dosed layer's, before any co-reactant. A star marks what is bound to the surface, and ·H a molecule or ligand that has taken up a hydrogen.", "rates": {"about": "Rates are by transition-state theory, from each named method's energies on r²SCAN+rVV10's structures, with a value for each temperature. The spread is the range of the methods' logarithms. rev-vdW-DF2 and optB88-vdW are close kin, so their agreement shows little. Gases are ideal, with their translation, rigid rotation, symmetry number and spin. Calculated vibrations are r²SCAN+rVV10's harmonic ones, of the whole molecule and of the surface's light atoms that it engages. A small imaginary one counts as real, and any under 50 cm⁻¹ is raised to that. Estimated vibrations come from a rule of ours, which turns a gas's rigid motions into soft vibrations and is fitted to calculated ones, so their prefactors are only typical ones. On 919 calculated states, most of them outside that fit, it misses the free energy's thermal part by 12% on average (about 13-fold in a rate at 280 °C), and by far more with bulky ligands, so it's shifted to match a like calculated state where there is one. For a bulky precursor that is bonded or reacting on an insulator's layer, that shift instead comes from fits of ours to how tightly its structure is held, made on about 4,000 calculated states. With each face left out in turn, they miss those states' thermal part by 5% on average (about threefold in a rate at 250 °C). They're less sure in the most crowded states, and at a top that is no saddle. On a conductor's layer the same fits are used, and are less sure, since they were made on insulators. They're corrected there by half of their mean miss on the clean face, for that precursor or else for others. Every site is taken to cover 0.2 nm², to match the calculated one, to ignore its neighbours and to trap each molecule that strikes it while it's empty. Desorption follows from that by detailed balance. “At once” marks a constant over kT/h, about 10¹³ s⁻¹, where this theory fails and no spread is given. A reaction's rate is how fast an unreacted site is converted for good, if that were its only reaction. A product can fall back until its by-product leaves, or until a further step uses it up, which is assumed to take a second. Only the time that a site spends unreacted is counted, so a rate can exceed that step's. A layer's group that leaves as a molecule counts as lost only once it's in the gas. An H atom that splits off an arriving molecule on a metal is assumed not to return. The rate includes the wait for a molecule, so it can't exceed the collisions, and methods that all reach that limit may still differ on the barrier. Tunnelling, other conformers and a weakly bound molecule's free gliding are left out, so the spread isn't the whole error. These are single steps on an ideal face, and not rates of growth.", "celsius": [150, 250, 350], "pressures_Pa": {"precursor": 10, "inhibitor": 100, "co-reactant": 100}}, "surfaces": {"Ru(0001)": {"is": "bare Ru(0001)", "work_function_eV": {"r²SCAN+rVV10": 5.15}}, "TiO₂": {"is": "amorphous TiO₂ with 4.1 OH per nm²", "note": "This is one patch of 1.5 nm² of one glass, whose sites differ from each other and from other patches'. It has a hollow about 5 Å deep. In r²SCAN+rVV10 its three water molecules gain 1.35, 1.05 and 0.44 eV in turn, so the last is too weakly bound to stay even in moist air, and the second would probably desorb in a hot, dry reactor.", "slab's_band_edges_from_the_vacuum_eV": {"r²SCAN+rVV10": {"highest_filled": -7.82, "lowest_empty": -4.6}, "HSE06-D3(BJ)": {"highest_filled": -8.55, "lowest_empty": -4.15}}}}, "precursor_on_the_clean_surfaces": {"Ru(0001)": {"cell": "1.01 nm², 64 atoms before the gas, 3×3 k-points and 510 eV", "doubts": ["Some of these results are doubtful; see the notes after them."], "whole_molecule": {"shortest_distances_Å": {"its Ru to the face's Ru": 2.56, "its C to the face's Ru": 2.14}, "its_most_stretched_bond": "Ru–C, by 114%", "bader_charge_of_the_bound_molecule_e": -0.38, "binding_energy_eV": {"r²SCAN+rVV10": -3.15, "rev-vdW-DF2": -2.7, "optB88-vdW": -2.62, "spread": "0.53 eV (17%)"}, "vibrations": "calculated", "desorption": {"log10_prefactor_per_second_at_250_C": 18.1, "log10_rate_constant_per_second": {"r²SCAN+rVV10": [-20.3, -13.0, -8.0], "rev-vdW-DF2": [-15.0, -8.6, -4.3], "optB88-vdW": [-14.0, -7.9, -3.7], "spread": [6.3, 5.1, 4.3]}}}, "fastest_reaction_by_r²SCAN+rVV10_at_250_C": {"equation": "Ru(EtCp)₂ → C₁₄H₁₇Ru* + H*, by C–H scission", "doubts": ["Its top is the highest structure on the lowest way through all that DFT's search calculated, and may be no true saddle.", "Some of these results are doubtful; see the notes after them."], "sort": "scission of one of its C–H bonds", "lengths_at_its_top_Å": {"C–H, parting": 1.44}, "bader_charge_of_the_gas's_atoms_at_its_end_e": -0.59, "barrier_eV": {"r²SCAN+rVV10": 0.21, "rev-vdW-DF2": 0.18, "optB88-vdW": 0.22, "spread": "0.04 eV (19%)"}, "reaction_energy_eV": {"r²SCAN+rVV10": -3.94, "rev-vdW-DF2": -3.44, "optB88-vdW": -3.31, "spread": "0.63 eV (16%)"}, "vibrations": "calculated", "log10_prefactor_per_second_at_250_C": 13.0, "notes_on_the_results": {"doubts": ["An approximate top stands in for its transition state, so its rate is rough.", "On its path the molecule comes near its periodic image, so the values include that contact."]}}, "log10_rate_of_the_fastest_reaction_per_site_per_second": {"r²SCAN+rVV10": [4.2, 4.1, 4.1], "rev-vdW-DF2": [4.2, 4.1, 4.1], "optB88-vdW": [4.2, 4.1, 4.1], "spread": [0.0, 0.0, 0.0]}, "other_reactions": [{"equation": "Ru(EtCp)₂ → Ru(EtCp)* + EtCp*", "no_result": "DFT followed it, but its top, its product or its rate was unsound, so its values are left out. As calculated it wasn't clearly faster than those that are given, though it might be."}], "notes_on_the_results": {"doubts": ["The bound molecule comes within 2.3 Å of its periodic image, so its energy includes that contact.", "The bound molecule has a bond far longer than in the gas (Ru–C, by 114%), so it's only loosely called whole. Its binding, and the barriers that count from it, are those of a molecule that has already opened or partly come apart."]}}}, "inhibitor_on_the_clean_surfaces": {"Ru(0001)": {"cell": "1.01 nm², 64 atoms before the gas, 3×3 k-points and 540 eV", "whole_molecule": {"shortest_distances_Å": {"its O to the face's Ru": 2.26}, "bader_charge_of_the_bound_molecule_e": -0.05, "binding_energy_eV": {"r²SCAN+rVV10": -1.86, "rev-vdW-DF2": -1.43, "optB88-vdW": -1.58, "spread": "0.43 eV (23%)"}, "vibrations": "calculated", "desorption": {"log10_prefactor_per_second_at_250_C": 20.2, "log10_rate_constant_per_second": {"r²SCAN+rVV10": [-1.2, 2.9, 5.6], "rev-vdW-DF2": [3.9, 7.0, 9.1], "optB88-vdW": [2.1, 5.6, 7.9], "spread": [5.1, 4.1, 3.5]}}}, "fastest_reaction_by_r²SCAN+rVV10_at_250_C": {"equation": "Si(nPr)(OMe)₃ → C₆H₁₅O₃Si* + H*, by C–H scission", "doubts": ["Some of these results are doubtful; see the notes after them."], "sort": "scission of one of its C–H bonds", "lengths_at_its_top_Å": {"C–H, parting": 1.5}, "bader_charge_of_the_gas's_atoms_at_its_end_e": -0.64, "barrier_eV": {"r²SCAN+rVV10": 0.45, "rev-vdW-DF2": 0.5, "optB88-vdW": 0.65, "spread": "0.20 eV (44%)"}, "top_eV": {"r²SCAN+rVV10": -1.41, "rev-vdW-DF2": -0.93, "optB88-vdW": -0.93, "spread": "0.48 eV (34%)"}, "reaction_energy_eV": {"r²SCAN+rVV10": -2.33, "rev-vdW-DF2": -1.81, "optB88-vdW": -1.79, "spread": "0.54 eV (23%)"}, "vibrations": "calculated and estimated", "log10_prefactor_per_second_at_250_C": 11.0, "notes_on_the_results": {"doubts": ["By r²SCAN+rVV10 at 250 °C its H could return within a second, so its rate holds only if that H is carried off.", "Its reaction energy is that of a lower form of the product, to which no way was calculated."]}}, "log10_rate_of_the_fastest_reaction_per_site_per_second": {"r²SCAN+rVV10": [5.3, 5.3, 5.2], "rev-vdW-DF2": [5.3, 5.1, 4.0], "optB88-vdW": [4.6, 5.0, 4.0], "spread": [0.7, 0.3, 1.2]}, "other_reactions": [{"equation": "Si(nPr)(OMe)₃ → Si(nPr)(OMe)₂* + OMe*", "doubts": ["Some of these results are doubtful; see the notes after them."], "r²SCAN+rVV10": {"top_eV": -1.73, "reaction_energy_eV": -2.34}, "notes_on_the_results": {"doubts": ["At 250 °C its product mostly falls back.", "Its reaction energy is that of a lower form of the product, to which no way was calculated."]}}]}, "TiO₂": {"cell": "1.46 nm², 117 atoms before the gas, 1×1 k-points and 540 eV", "whole_molecule": {"shortest_distances_Å": {"its O to the face's Ti": 2.36, "its O to the face's H": 1.58}, "bader_charge_of_the_bound_molecule_e": 0.09, "binding_energy_eV": {"r²SCAN+rVV10": -1.39, "rev-vdW-DF2": -1.17, "optB88-vdW": -1.49, "HSE06-D3(BJ)": -1.49, "ωB97M-V": -1.43, "spread": "0.32 eV (23%)"}, "vibrations": "calculated", "desorption": {"log10_prefactor_per_second_at_250_C": 20.5, "log10_rate_constant_per_second": {"r²SCAN+rVV10": [5.1, 8.1, 10.0], "rev-vdW-DF2": [7.8, 10.2, 11.9], "optB88-vdW": [4.0, 7.2, 9.3], "HSE06-D3(BJ)": [4.0, 7.2, 9.3], "ωB97M-V": [4.7, 7.7, 9.7], "spread": [3.8, 3.0, 2.6]}}}, "fastest_reaction_by_r²SCAN+rVV10_at_250_C": {"equation": "O–H* + Si(nPr)(OMe)₃ → O–Si(nPr)(OMe)₂* + MeOH", "doubts": ["Some of these results are doubtful; see the notes after them."], "sort": "exchange of its OMe with the face's O–H", "lengths_at_its_top_Å": {"O–H, parting": 2.22, "Si–O, parting": 3.25, "H–O, forming": 0.97, "Si–O, forming": 1.65}, "barrier_eV": {"r²SCAN+rVV10": 0.61, "rev-vdW-DF2": 0.62, "optB88-vdW": 0.57, "HSE06-D3(BJ)": 0.58, "ωB97M-V": 0.53, "spread": "0.09 eV (15%)"}, "top_eV": {"r²SCAN+rVV10": -0.78, "rev-vdW-DF2": -0.55, "optB88-vdW": -0.92, "HSE06-D3(BJ)": -0.9, "ωB97M-V": -0.89, "spread": "0.37 eV (47%)"}, "reaction_energy_with_the_by_product_in_the_gas_eV": {"r²SCAN+rVV10": -0.36, "rev-vdW-DF2": -0.19, "optB88-vdW": -0.44, "HSE06-D3(BJ)": -0.6, "ωB97M-V": -0.47, "spread": "0.41 eV (114%)"}, "vibrations": "calculated", "log10_prefactor_per_second_at_250_C": 12.6, "notes_on_the_results": {"doubts": ["One of its bonds parts where no saddle was located, so its saddle is that of another stage.", "Its saddle is very loose, or another motion's."]}}, "log10_rate_of_the_fastest_reaction_per_site_per_second": {"r²SCAN+rVV10": [4.4, 3.4, 2.4], "rev-vdW-DF2": [2.2, 1.2, 0.6], "optB88-vdW": [4.8, 4.6, 3.5], "HSE06-D3(BJ)": [4.9, 4.5, 3.4], "ωB97M-V": [5.1, 4.4, 3.4], "spread": [2.9, 3.4, 2.9]}, "other_reactions": [{"equation": "Si(nPr)(OMe)₃ → Si(nPr)(OMe)₂* + OMe*", "doubts": ["Some of these results are doubtful; see the notes after them."], "r²SCAN+rVV10": {"top_eV": -0.77, "reaction_energy_eV": -1.61}, "notes_on_the_results": {"doubts": ["At 250 °C its product mostly falls back.", "Its saddle is DFT's version of a proposed path's top, and wasn't joined to the reactants and the product, so a higher one may lie on the way."]}}]}}, "inhibitor_layers": {"Ru(0001)": {"form": "a layer of SiC₆H₁₅O₃ from Si(nPr)(OMe)₃, held by C–Ru and O–Ru bonds (Si(nPr)(OMe)₃ → SiC₆H₁₅O₃* + ½ H₂)", "molecules_in_the_cell": 3, "molecules_per_nm2": 1.9, "height_Å": 6.3, "bonds_to_the_face": {"C–Ru": {"for_each_molecule": 1.0, "mean_Å": 2.18}, "O–Ru": {"for_each_molecule": 2.0, "mean_Å": 2.29}}, "share_of_the_face_hidden_from_above": 0.91, "widest_opening_from_above_Å": 1.5, "widest_opening_with_one_missing_Å": 5.5, "energy_of_adding_the_first_eV": {"r²SCAN+rVV10": -1.76, "rev-vdW-DF2": -1.34, "optB88-vdW": -1.39, "spread": "0.42 eV (24%)"}, "loss_by_heat": {"equation": "C₆H₁₅O₃Si* → C₆H₁₄O₃Si + H*", "doubts": ["Some of these results are doubtful; see the notes after them."], "top_eV": {"r²SCAN+rVV10": 0.68, "rev-vdW-DF2": 0.66, "optB88-vdW": 0.75, "spread": "0.09 eV (13%)"}, "note": "In r²SCAN+rVV10 its top is crossed far faster than this, and the rate is set by the escape of what leaves.", "reaction_energy_with_the_by_product_adsorbed_eV": {"r²SCAN+rVV10": -0.1, "rev-vdW-DF2": -0.06, "optB88-vdW": 0.03, "spread": "0.13 eV (130%)"}, "reaction_energy_with_the_by_product_in_the_gas_eV": {"r²SCAN+rVV10": 2.07, "rev-vdW-DF2": 1.68, "optB88-vdW": 1.92, "spread": "0.39 eV (19%)"}, "vibrations": "calculated", "log10_rate_per_molecule_per_second": {"r²SCAN+rVV10": [-3.8, 1.1, 4.4], "rev-vdW-DF2": [1.3, 5.2, 7.8], "optB88-vdW": [-0.5, 3.7, 6.5], "spread": [5.1, 4.1, 3.4]}, "notes_on_the_results": {"doubts": ["The layer is crowded, in that its weakest molecule gains 0.7 eV less than a lone one in r²SCAN+rVV10. Any one molecule's loss can relieve that, so a fast loss may only thin the layer.", "Its molecules also rest on the face by a fully bonded N, O or S. Scissions at that atom weren't searched, so the layer may go far sooner than this."]}}}, "TiO₂": {"form": "a layer of SiC₅H₁₃O₂ from Si(nPr)(OMe)₃, held by Si–O and O–Ti bonds, in place of some of the face's H (Si(nPr)(OMe)₃ + H* → SiC₅H₁₃O₂* + CH₄O)", "doubts": ["Some of these results are doubtful; see the notes after them."], "molecules_in_the_cell": 3, "molecules_per_nm2": 2.0, "height_Å": 4.0, "bonds_to_the_face": {"Si–O": {"for_each_molecule": 1.0, "mean_Å": 1.63}, "O–Ti": {"for_each_molecule": 0.3, "mean_Å": 2.22}}, "share_of_the_face_hidden_from_above": 0.84, "widest_opening_from_above_Å": 2.9, "widest_opening_with_one_missing_Å": 5.1, "face's_protons_left_in_the_cell": {"O–H": 3}, "energy_of_adding_the_first_eV": {"r²SCAN+rVV10": -1.25, "rev-vdW-DF2": -1.06, "optB88-vdW": -1.29, "HSE06-D3(BJ)": -1.37, "ωB97M-V": -1.32, "spread": "0.31 eV (25%)"}, "loss_by_heat": {"equation": "C₅H₁₃O₂Si* + H* → C₃H₈ + C₂H₆O₂Si*", "doubts": ["Some of these results are doubtful; see the notes after them."], "top_eV": {"r²SCAN+rVV10": 1.93, "rev-vdW-DF2": 1.88, "optB88-vdW": 2.09, "HSE06-D3(BJ)": 2.08, "ωB97M-V": 2.23, "spread": "0.35 eV (18%)"}, "reaction_energy_with_the_by_product_in_the_gas_eV": {"r²SCAN+rVV10": 0.2, "rev-vdW-DF2": 0.13, "optB88-vdW": 0.4, "HSE06-D3(BJ)": 0.34, "ωB97M-V": 0.42, "spread": "0.29 eV (145%)"}, "vibrations": "calculated", "log10_rate_per_molecule_per_second": {"r²SCAN+rVV10": [-8.1, -4.0, -1.2], "rev-vdW-DF2": [-7.5, -3.5, -0.8], "optB88-vdW": [-10.0, -5.6, -2.5], "HSE06-D3(BJ)": [-9.8, -5.4, -2.4], "ωB97M-V": [-11.7, -6.9, -3.6], "spread": [4.2, 3.4, 2.8]}, "notes_on_the_results": {"doubts": ["A stretch of its way has no located saddle, and a higher one may lie there.", "The layer is crowded, in that its weakest molecule gains 0.6 eV less than a lone one in r²SCAN+rVV10. Any one molecule's loss can relieve that, so a fast loss may only thin the layer."]}}, "loss_by_H₂": {"equation": "C₅H₁₃O₃Si* + H₂ → C₅H₁₄O₃Si + H*", "doubts": ["Some of these results are doubtful; see the notes after them."], "top_eV": {"r²SCAN+rVV10": 1.79, "rev-vdW-DF2": 1.78, "optB88-vdW": 1.81, "HSE06-D3(BJ)": 1.7, "ωB97M-V": 1.82, "spread": "0.12 eV (7%)"}, "reaction_energy_with_the_by_product_in_the_gas_eV": {"r²SCAN+rVV10": 2.79, "rev-vdW-DF2": 2.53, "optB88-vdW": 2.9, "HSE06-D3(BJ)": 2.62, "ωB97M-V": 2.71, "spread": "0.37 eV (13%)"}, "vibrations": "calculated and estimated", "log10_rate_per_molecule_per_second": {"r²SCAN+rVV10": [-21.7, -15.6, -12.2], "rev-vdW-DF2": [-19.4, -15.0, -12.1], "optB88-vdW": [-22.9, -16.5, -12.6], "HSE06-D3(BJ)": [-19.6, -14.4, -11.5], "ωB97M-V": [-20.7, -15.4, -12.4], "spread": [3.5, 2.1, 1.1]}, "notes_on_the_results": {"doubts": ["The layer is crowded, in that its weakest molecule gains 0.6 eV less than a lone one in r²SCAN+rVV10. Any one molecule's loss can relieve that, so a fast loss may only thin the layer."]}}, "notes_on_the_results": {"doubts": ["Its first molecule's energy is -1.25 eV in r²SCAN+rVV10, where the separate calculation of its reactions on the clean face gave -0.53, at another site or in another pose or cell."]}}}, "precursor_on_a_full_layer": {"Ru(0001)": {"note": "These take the layer as given, though r²SCAN+rVV10 doesn't show it to stay at 250 or 350 °C.", "cell": "1.57 nm², with 175 atoms in the slab and its layer, 2×2 k-points and a cutoff of 540 eV", "not_searched": ["The clean face's reaction Ru(EtCp)₂ → Ru(EtCp)* + EtCp* wasn't searched here."], "whole_molecule": {"shortest_distances_Å": {"its H to an inhibitor's O": 2.28}, "height_of_its_Ru_above_the_undisturbed_layer's_highest_heavy_atom_Å": 2.0, "bader_charge_of_the_bound_molecule_e": 0.0, "binding_energy_eV": {"r²SCAN+rVV10": -0.86, "rev-vdW-DF2": -0.75, "optB88-vdW": -1.08, "spread": "0.33 eV (38%)"}, "vibrations": "estimated", "desorption": {"log10_prefactor_per_second_at_250_C": 18.2, "log10_rate_constant_per_second": {"r²SCAN+rVV10": [9.4, 11.1, 12.2], "rev-vdW-DF2": [10.6, 12.1, 13.1], "optB88-vdW": [6.7, 8.9, 10.4], "spread": [3.9, 3.2, 2.7]}}}, "fastest_reaction_by_r²SCAN+rVV10_at_250_C": {"equation": "Ru(EtCp)₂ → C₁₄H₁₇Ru* + H*, by C–H scission", "doubts": ["Some of these results are doubtful; see the notes after them."], "sort": "scission of one of its C–H bonds", "lengths_at_its_top_Å": {"C–H, parting": 1.52}, "reaction_energy_eV": {"r²SCAN+rVV10": -0.17, "rev-vdW-DF2": 0.21, "optB88-vdW": 0.04, "spread": "0.38 eV (224%)"}, "vibrations": "estimated", "log10_prefactor_per_second_at_250_C": 12.6, "notes_on_the_results": {"doubts": ["By r²SCAN+rVV10 at 250 °C its H could return within a second, so its rate holds only if that H is carried off.", "Its saddle wasn't followed down to the reactants and the products."]}}, "log10_rate_of_the_fastest_reaction_per_site_per_second": {"r²SCAN+rVV10": [-12.7, -10.6, -9.2], "rev-vdW-DF2": [-16.6, -13.8, -11.8], "optB88-vdW": [-15.4, -12.8, -11.0], "spread": [3.9, 3.2, 2.6]}, "other_reactions": [{"equation": "[C₆H₁₅O₃Si]* + Ru(EtCp)₂ → EtCp* + [C₆H₁₅O₃Si]Ru(EtCp)*, where the inhibitor's group is in square brackets", "doubts": ["Its way in between the inhibitors wasn't followed all the way from the gas, and may have a higher point."], "r²SCAN+rVV10": {"reaction_energy_eV": 2.03}, "notes_on_the_results": {"doubts": ["At 250 °C its product mostly falls back."]}}]}}, "precursor_on_a_layer_with_one_molecule_missing": {"Ru(0001)": {"note": "These take the layer as given, though r²SCAN+rVV10 doesn't show it to stay at 250 or 350 °C.", "cell": "1.57 nm², with 150 atoms in the slab and its layer, 2×2 k-points and a cutoff of 540 eV", "not_searched": ["No further reaction was searched, since in the learned potential the precursor reacts freely with the face itself."], "whole_molecule": {"shortest_distances_Å": {"its Ru to the face's Ru": 2.51}, "height_of_its_Ru_above_the_undisturbed_layer's_highest_heavy_atom_Å": -3.2, "bader_charge_of_the_bound_molecule_e": -0.33, "binding_energy_eV": {"r²SCAN+rVV10": -1.17, "rev-vdW-DF2": -0.83, "optB88-vdW": -1.13, "spread": "0.34 eV (29%)"}, "vibrations": "estimated", "desorption": {"log10_prefactor_per_second_at_250_C": 18.3, "log10_rate_constant_per_second": {"r²SCAN+rVV10": [3.7, 6.5, 8.4], "rev-vdW-DF2": [7.7, 9.7, 11.1], "optB88-vdW": [4.2, 6.9, 8.7], "spread": [4.0, 3.2, 2.7]}}}, "fastest_reaction_by_r²SCAN+rVV10_at_250_C": {"equation": "Ru(EtCp)₂ → C₁₄H₁₇Ru* + H*, by C–H scission", "sort": "scission of one of its C–H bonds", "lengths_at_its_top_Å": {"C–H, parting": 1.37}, "barrier_eV": {"r²SCAN+rVV10": 0.0, "rev-vdW-DF2": 0.01, "optB88-vdW": 0.03, "spread": "0.03 eV"}, "top_eV": {"r²SCAN+rVV10": -1.17, "rev-vdW-DF2": -0.83, "optB88-vdW": -1.1, "spread": "0.34 eV (29%)"}, "reaction_energy_eV": {"r²SCAN+rVV10": -1.94, "rev-vdW-DF2": -1.52, "optB88-vdW": -1.8, "spread": "0.42 eV (22%)"}, "vibrations": "estimated"}, "log10_rate_of_the_fastest_reaction_per_site_per_second": {"r²SCAN+rVV10": [4.2, 4.1, 4.1], "rev-vdW-DF2": [4.2, 4.1, 4.1], "optB88-vdW": [4.2, 4.1, 4.1], "spread": [0.0, 0.0, 0.0]}}, "TiO₂": {"cell": "1.46 nm², with 157 atoms in the slab and its layer, 1×1 k-points and a cutoff of 540 eV", "not_searched": ["The clean face's reaction Ru(EtCp)₂ → Ru(EtCp)* + EtCp* wasn't searched here.", "The products of an attack across the Si–O bond that anchors the inhibitor didn't keep their bonds as DFT relaxed them."], "whole_molecule": {"shortest_distances_Å": {"its H to the face's Ti": 3.11}, "height_of_its_Ru_above_the_undisturbed_layer's_highest_heavy_atom_Å": 0.4, "bader_charge_of_the_bound_molecule_e": 0.01, "binding_energy_eV": {"r²SCAN+rVV10": -0.94, "rev-vdW-DF2": -0.84, "optB88-vdW": -1.2, "HSE06-D3(BJ)": -1.1, "spread": "0.36 eV (38%)"}, "vibrations": "estimated", "desorption": {"log10_prefactor_per_second_at_250_C": 18.2, "log10_rate_constant_per_second": {"r²SCAN+rVV10": [8.3, 10.3, 11.5], "rev-vdW-DF2": [9.6, 11.3, 12.4], "optB88-vdW": [5.3, 7.8, 9.4], "HSE06-D3(BJ)": [6.5, 8.8, 10.3], "spread": [4.3, 3.5, 3.0]}}}, "fastest_reaction_by_r²SCAN+rVV10_at_250_C": {"equation": "O–H* + Ru(EtCp)₂ → O–Ru(EtCp)* + EtCpH", "sort": "exchange of its EtCp with the face's O–H", "lengths_at_its_top_Å": {"O–H, parting": 1.21, "H–C, forming": 1.39, "Ru–O, forming": 2.13}, "barrier_eV": {"r²SCAN+rVV10": 1.87, "rev-vdW-DF2": 1.71, "optB88-vdW": 1.6, "HSE06-D3(BJ)": 2.04, "spread": "0.44 eV (24%)"}, "top_eV": {"r²SCAN+rVV10": 0.93, "rev-vdW-DF2": 0.87, "optB88-vdW": 0.4, "HSE06-D3(BJ)": 0.94, "spread": "0.54 eV (58%)"}, "reaction_energy_with_the_by_product_in_the_gas_eV": {"r²SCAN+rVV10": 1.68, "rev-vdW-DF2": 1.66, "optB88-vdW": 1.38, "HSE06-D3(BJ)": 1.7, "spread": "0.32 eV (19%)"}, "vibrations": "calculated and estimated", "log10_prefactor_per_second_at_250_C": 13.0}, "log10_rate_of_the_fastest_reaction_per_site_per_second": {"r²SCAN+rVV10": [-14.9, -12.1, -9.6], "rev-vdW-DF2": [-14.4, -11.8, -9.3], "optB88-vdW": [-8.7, -9.1, -7.1], "HSE06-D3(BJ)": [-15.7, -12.3, -9.7], "spread": [7.0, 3.2, 2.6]}}}, "run_times": {"about": "Measured hours of all the calculations that this pair draws on, most of which other records share. A card is a GPU.", "programs": ["dft", "dft", "PET-MAD-S 1.6.0", "dft-python", "simple-dftd3 1.7"], "r²SCAN+rVV10": {"core_hours": 3071.56, "card_hours": 2.32}, "rev-vdW-DF2": {"core_hours": 278.18}, "optB88-vdW": {"core_hours": 300.05}, "HSE06-D3(BJ)": {"core_hours": 160.21, "card_hours": 0.19}, "ωB97M-V": {"core_hours": 344.7, "card_hours": 0.24}, "searches, and other runs": {"core_hours": 920.45, "card_hours": 0.39}}}